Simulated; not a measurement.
{"formula": "Ba4CoI2O12", "space_group": "R-3m", "property": "refractive index and optical absorption", "method": {"name": "r²SCAN by independent particles, moved to HSE06's gap, without excitons, local fields, phonons or spin–orbit coupling", "program": "dft", "known_error": "We have no test on magnets, and in our tests on 54 other crystals with direct gaps over 1.2 eV, it missed the refractive index measured below the gap by 3% on average."}, "notes": ["The onsets share the error of HSE06's gap. In our tests on 44 magnetic insulators of 3d metals, HSE06 missed the measured gap, mostly an edge of absorption, by 0.7 eV on average, and was usually too wide.", "The remaining notes are on the crystal's structure and ground state.", "r²SCAN can choose the wrong magnetic order, or give one to a crystal that really has none."], "caution": "Some of these results are doubtful; see the notes after them.", "structure": {"cell": {"a": 5.737, "c": 28.272}, "sites": [["Ba", "6c", 0, 0, 0.1336], ["Ba", "6c", 0, 0, 0.2906], ["Co", "3a", 0, 0, 0], ["I", "6c", 0, 0, 0.417], ["O", "18h", 0.1572, 0.8428, 0.6236], ["O", "18h", 0.1578, 0.8422, 0.4521]], "relaxed_in": "r²SCAN", "starting_structure": "a calculated one from the Open Quantum Materials Database"}, "values": {"refractive_index_at_long_wavelengths": 1.95, "electronic_permittivity": 3.82, "refractive_index_at_589_nm": 1.99, "refractive_index_at_589_nm_by_polarisation": {"across c": 2.01, "along c": 1.97}, "birefringence_at_long_wavelengths": 0.036, "birefringence_at_589_nm": 0.04, "abbe_number": 32, "onset_of_direct_absorption_at_1_per_μm_eV": 3.52, "onset_above_band_gap_eV": 0.52, "onset_of_direct_absorption_at_10_per_μm_eV": 4.52, "direct_absorption_at_589_nm_per_μm": 0, "efficiency_of_an_ideal_solar_cell_0.5_μm_thick_by_direct_absorption_percent": 0.9}, "ground_state": {"method": "r²SCAN", "program": "dft", "energy_above_hull_meV_per_atom": 48, "magnetic_order": "antiferromagnetic"}, "notes_on_the_results": {"notes": ["Every transition is moved up by 1.67 eV, which makes the least direct gap 3.09 eV, as in HSE06. The band gap in HSE06 is 3.01 eV, and without phonons nothing is absorbed between the two.", "The transition across r²SCAN's least direct gap is forbidden or nearly so: its Kane energy 2|p|²/m is under 0.01 eV. The first transition at that point whose mean Kane energy is 1 eV or more lies 1.60 eV higher.", "Direct absorption that is under 1 per μm, but can still matter in a thick piece, begins at the least direct gap of 3.09 eV.", "Some polarisation reaches 1 per μm at 3.48 eV, and at 4.40 eV all of them do, a spread of 0.92 eV. By axis, it is first reached at 3.50 eV across c and 4.39 eV along c. In between, the strongest absorption falls back to 1.4 per μm, at 3.66 eV.", "Up to 10 eV, the mean ε₂, smoothed by 0.1 eV, has a peak of 2.1 at 5.5 eV.", "Sunlight (AM1.5G) offers 1.8 mA/cm² above the band gap of 3.01 eV, of which a film 500 nm thick on a mirror, with no reflection at its front, absorbs 0.4 by direct transitions. With only the radiative loss of a perfect absorber with that gap, a film's efficiency would be 0.9%. That is as uncertain as the absorption near the edge.", "The shift exceeds the gap that it corrects, so the strength of the absorption near the edge is uncertain. Where that absorption is strong, the index is uncertain too, even at long wavelengths. In a magnet one shift for all transitions is crude, and those within an ion's own shell, which colour many such crystals, are missing. Its magnetic order, with its orbitals, has less symmetry than the given structure, and so adds to any difference between polarisations. Domains, or warmth, would average that part out. If p, d or f levels of I form a band edge, spin–orbit coupling mixes them, which can brighten a weak or forbidden transition, though not one that parity forbids, and can shrink the spread between polarisations.", "The order of its spins splits polarisations that the given structure makes alike, so the spread of the onsets is unsure, and the birefringence may owe something to that order.", "The remaining notes are on the crystal's structure and ground state.", "Without a U, the gap in r²SCAN of a compound with moments on an open d shell can be several times too narrow."]}, "run_times": {"this_property": ["HSE06 single point with band energies (38 atoms, 16 k-points, bands at 4 k-points, spin-polarised): 1.7 min on 32 vCPUs (Intel Xeon).", "r²SCAN single point with independent-particle optics (38 atoms, 100 k-points, 328 bands, k·p interpolation between the k-points, spin-polarised): 6.0 min on 16 vCPUs (Intel Xeon).", "r²SCAN single point with independent-particle optics (38 atoms, 100 k-points, 1 k-point for the optics, 99 empty bands, spin-polarised): 5.0 min on 16 vCPUs (Intel Xeon).", "Together these used 3.8 vCPU-hours."]}}